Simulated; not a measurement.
{"material": "amorphous Be₀.₉Ti₀.₁O₁.₁ on Ge", "family": "amorphous insulators on silicon, germanium and other cubic channels", "design": {"channel": "Ge", "host": "Be", "guest": "Ti", "share": 0.1, "nitrogen": 0}, "what": "one cell of amorphous Be₀.₉Ti₀.₁O₁.₁", "formula": "Be61Ti7O75", "method": "Quenched from the melt with the learned potential PET-MAD, which also gave the vibrations, and relaxed with its cell in r²SCAN (our DFT code). The gap with vibrations is from one snapshot, so its difference from the gap at rest is noisy. A gap is at Γ. It passes over one filled level for every 20 anions, and up to as many empty ones that are spread over fewer than ten atoms. The optical permittivity is from r²SCAN in VASP.", "check_against_measurements": {"summary": "This method failed its check, against internal photoemission from one group on 12 channels and photoemission from seven groups on silicon. Between channels, a change in the insulator's conduction edge over the channel's valence edge was 0.68 eV off (root mean square), where 0.5 was allowed and predicting no change gives 0.70. A change of insulator was 0.69 eV off for electrons, against 0.64, and 0.87 for holes, against 0.92. Without silica, both were about twice as far off as predicting no change. Against internal photoemission, the conduction edges of insulators other than silica lay 0.5 eV too low on silicon, on average, and 0.5 eV too high on germanium. Barriers for holes were 0.7 eV too high on average, and Al₂O₃'s and HfO₂'s on silicon 0.9 to 2.3 eV too high. Nine of the alloy channels weren't compared, SiGe among them. The channel's gap, which the barrier for electrons subtracts, is unchecked, as are the density, the permittivity and the bonds.", "properties": {}}, "caveats": ["By our own rule, a cell is partly crystallised if its cations' strongest Bragg peak is over half a perfect crystal's. Glassy ones have 0.15 to 0.4 of it, and some lie between.", "The hybrid's gaps of these glasses can miss those of real films by about 2 eV either way. Silica's is 9.9 eV against a measured 8.9 (Afanas'ev and Stesmans, 2000)."], "quench_ps": 15.3, "partly_crystallised": false, "density_g_cm3": 2.415, "optical_permittivity_zz": 2.789, "gap_ev": {"r2scan": 3.954, "hse06": 5.326, "dielectric_dependent_pbe0": 7.264, "dielectric_dependent_pbe0_with_vibrations": 6.759}, "cations": {"Be": {"anions_around": 3.361, "median_bond_angstrom": 1.572}, "Ti": {"anions_around": 5.143, "median_bond_angstrom": 1.88}}, "largest_force_left_ev_angstrom": 0.028, "structure_from_learned_potential": {"lattice_angstrom": [[11.29, 0.0, 0.0], [0.0, 11.29, 0.0], [0.0, 0.0, 11.29]], "sites_fractional": [["O", 0.9678, 0.553, 0.8979], ["O", 0.7182, 0.4831, 0.3979], ["Be", 0.0147, 0.2634, 0.7031], ["Be", 0.1339, 0.7928, 0.8052], ["O", 0.5149, 0.7889, 0.5279], ["O", 0.4036, 0.0043, 0.4227], ["Ti", 0.3769, 0.879, 0.5202], ["Be", 0.1829, 0.297, 0.5279], ["O", 0.6058, 0.8463, 0.8002], ["Be", 0.9697, 0.175, 0.9339], ["O", 0.7827, 0.1032, 0.1959], ["Ti", 0.7355, 0.7182, 0.3], ["O", 0.7991, 0.691, 0.457], ["Be", 0.4179, 0.8119, 0.1532], ["O", 0.4213, 0.1981, 0.3435], ["Be", 0.4721, 0.7092, 0.9548], ["Be", 0.4827, 0.0781, 0.3317], ["Be", 0.6497, 0.3524, 0.8046], ["Be", 0.4678, 0.8836, 0.7885], ["O", 0.0006, 0.7736, 0.7451], ["O", 0.7439, 0.291, 0.7247], ["Be", 0.5148, 0.4362, 0.5771], ["Be", 0.2276, 0.4673, 0.6666], ["O", 0.6443, 0.1426, 0.5705], ["O", 0.6711, 0.2451, 0.3569], ["O", 0.0795, 0.6942, 0.1554], ["Be", 0.2751, 0.1804, 0.8854], ["O", 0.585, 0.0545, 0.2513], ["Be", 0.681, 0.1923, 0.2237], ["O", 0.8252, 0.3023, 0.5098], ["Be", 0.9464, 0.2646, 0.4685], ["O", 0.0676, 0.0506, 0.4244], ["O", 0.0456, 0.2413, 0.5651], ["Be", 0.7392, 0.3524, 0.4105], ["O", 0.2492, 0.1645, 0.5243], ["Be", 0.2468, 0.9141, 0.1833], ["O", 0.9747, 0.2634, 0.3365], ["Be", 0.0921, 0.0329, 0.2908], ["O", 0.9658, 0.3122, 0.9758], ["Be", 0.0705, 0.9373, 0.5177], ["Be", 0.5471, 0.0242, 0.1216], ["Be", 0.2565, 0.4177, 0.887], ["Be", 0.116, 0.5629, 0.9093], ["Be", 0.9265, 0.9986, 0.3804], ["Be", 0.7233, 0.0078, 0.2842], ["O", 0.634, 0.2854, 0.1312], ["O", 0.4007, 0.9393, 0.6709], ["O", 0.1891, 0.3695, 0.4077], ["Be", 0.9174, 0.7566, 0.4852], ["O", 0.15, 0.9288, 0.8424], ["O", 0.4438, 0.936, 0.0967], ["Be", 0.187, 0.9726, 0.9642], ["Be", 0.2922, 0.7049, 0.3298], ["Be", 0.8214, 0.3717, 0.6376], ["Be", 0.4472, 0.6559, 0.5419], ["O", 0.9349, 0.8934, 0.486], ["O", 0.4497, 0.0236, 0.863], ["Ti", 0.1737, 0.7093, 0.5521], ["Be", 0.2996, 0.2149, 0.6579], ["O", 0.4066, 0.8111, 0.8934], ["O", 0.2123, 0.5422, 0.5547], ["Be", 0.9498, 0.7312, 0.1396], ["Ti", 0.0974, 0.3336, 0.2751], ["Be", 0.7247, 0.156, 0.6855], ["Ti", 0.8897, 0.4162, 0.873], ["Be", 0.632, 0.5244, 0.9592], ["Be", 0.2007, 0.1355, 0.118], ["O", 0.3303, 0.7135, 0.465], ["O", 0.9714, 0.9921, 0.2464], ["O", 0.4695, 0.704, 0.0898], ["O", 0.3179, 0.811, 0.2472], ["O", 0.8399, 0.0523, 0.6552], ["Be", 0.6331, 0.7732, 0.5924], ["O", 0.8526, 0.9052, 0.8643], ["Ti", 0.9319, 0.7307, 0.8723], ["O", 0.1956, 0.8817, 0.0621], ["Be", 0.9016, 0.0662, 0.154], ["Be", 0.1158, 0.7704, 0.0443], ["O", 0.4158, 0.6297, 0.6824], ["O", 0.5116, 0.5448, 0.495], ["O", 0.6357, 0.6567, 0.6756], ["Be", 0.6032, 0.2283, 0.0167], ["O", 0.9999, 0.1601, 0.7971], ["Be", 0.7599, 0.6048, 0.7021], ["O", 0.8031, 0.511, 0.6187], ["O", 0.8414, 0.6764, 0.1924], ["O", 0.5084, 0.321, 0.5117], ["Ti", 0.7363, 0.9387, 0.7582], ["O", 0.2382, 0.5238, 0.7942], ["O", 0.2354, 0.3367, 0.6495], ["O", 0.5588, 0.6217, 0.8828], ["O", 0.7947, 0.0458, 0.4197], ["O", 0.1235, 0.7032, 0.92], ["O", 0.596, 0.0932, 0.0184], ["O", 0.2093, 0.0442, 0.2228], ["O", 0.947, 0.0684, 0.0186], ["O", 0.531, 0.4257, 0.7265], ["Be", 0.7212, 0.1606, 0.459], ["O", 0.3329, 0.3061, 0.8742], ["Be", 0.1628, 0.0201, 0.7467], ["O", 0.2573, 0.1189, 0.7586], ["Be", 0.5343, 0.2153, 0.5893], ["Be", 0.3938, 0.0643, 0.7407], ["Be", 0.5123, 0.3041, 0.3716], ["O", 0.9584, 0.8173, 0.0269], ["O", 0.0308, 0.6874, 0.4974], ["O", 0.7287, 0.8711, 0.6042], ["O", 0.0582, 0.4595, 0.1862], ["Be", 0.577, 0.522, 0.3695], ["O", 0.5651, 0.2638, 0.8848], ["O", 0.9511, 0.3787, 0.7275], ["O", 0.5217, 0.4177, 0.2915], ["O", 0.0773, 0.0207, 0.638], ["O", 0.4398, 0.1957, 0.6909], ["Be", 0.6463, 0.7127, 0.8091], ["Be", 0.1136, 0.1176, 0.5354], ["O", 0.2173, 0.7389, 0.7072], ["Be", 0.5844, 0.4033, 0.1723], ["O", 0.217, 0.5891, 0.3153], ["Be", 0.4207, 0.9296, 0.963], ["O", 0.1968, 0.8732, 0.5099], ["Be", 0.3391, 0.1318, 0.4275], ["Be", 0.9632, 0.0631, 0.7062], ["Be", 0.9195, 0.9411, 0.9773], ["O", 0.7237, 0.8698, 0.2802], ["O", 0.7246, 0.4464, 0.8895], ["O", 0.5957, 0.5103, 0.0868], ["Be", 0.3009, 0.6401, 0.7462], ["Be", 0.1197, 0.5832, 0.2161], ["Be", 0.8138, 0.9633, 0.5387], ["O", 0.5874, 0.644, 0.2838], ["Be", 0.7785, 0.5577, 0.492], ["Be", 0.4563, 0.3033, 0.8], ["Be", 0.0841, 0.3715, 0.058], ["O", 0.785, 0.6769, 0.8197], ["Be", 0.5674, 0.1026, 0.8849], ["Be", 0.5259, 0.5725, 0.7393], ["O", 0.6683, 0.0781, 0.7924], ["Be", 0.5467, 0.6158, 0.1568], ["Be", 0.2178, 0.5035, 0.4237], ["O", 0.2291, 0.1033, 0.9881], ["O", 0.1636, 0.4497, 0.9788], ["O", 0.1426, 0.2582, 0.1369]]}, "structure_after_r2scan": {"lattice_angstrom": [[11.297, -0.244, 0.052], [-0.244, 11.28, 0.221], [0.052, 0.221, 11.261]], "sites_fractional": [["O", 0.9699, 0.5462, 0.8872], ["O", 0.7125, 0.4917, 0.4046], ["Be", 0.0143, 0.2601, 0.7028], ["Be", 0.1604, 0.7882, 0.8046], ["O", 0.5042, 0.7867, 0.5326], ["O", 0.3909, 0.9978, 0.433], ["Ti", 0.364, 0.8702, 0.5377], ["Be", 0.1893, 0.2978, 0.5295], ["O", 0.6137, 0.8507, 0.8105], ["Be", 0.9673, 0.1693, 0.9344], ["O", 0.7847, 0.1066, 0.1905], ["Ti", 0.732, 0.7224, 0.2952], ["O", 0.78, 0.705, 0.4606], ["Be", 0.4138, 0.7997, 0.1578], ["O", 0.4157, 0.1918, 0.343], ["Be", 0.4701, 0.7022, 0.9565], ["Be", 0.4745, 0.0703, 0.3365], ["Be", 0.6543, 0.3591, 0.8033], ["Be", 0.4749, 0.8873, 0.7937], ["O", 0.0313, 0.748, 0.7235], ["O", 0.7618, 0.3035, 0.7357], ["Be", 0.5081, 0.437, 0.5735], ["Be", 0.2166, 0.4648, 0.6677], ["O", 0.6521, 0.1632, 0.5703], ["O", 0.7037, 0.2549, 0.351], ["O", 0.0707, 0.687, 0.1433], ["Be", 0.2734, 0.1795, 0.8846], ["O", 0.5778, 0.0408, 0.2628], ["Be", 0.714, 0.2153, 0.2198], ["O", 0.8443, 0.3336, 0.5131], ["Be", 0.9537, 0.2761, 0.4747], ["O", 0.0691, 0.0543, 0.4263], ["O", 0.0507, 0.2425, 0.5677], ["Be", 0.7516, 0.3648, 0.4142], ["O", 0.2499, 0.1657, 0.5289], ["Be", 0.2475, 0.9084, 0.1849], ["O", 0.9758, 0.2622, 0.3422], ["Be", 0.0923, 0.0274, 0.2943], ["O", 0.9568, 0.3049, 0.9754], ["Be", 0.0625, 0.9401, 0.5248], ["Be", 0.5485, 0.0193, 0.1304], ["Be", 0.2558, 0.4119, 0.8868], ["Be", 0.1225, 0.5521, 0.9009], ["Be", 0.9222, 0.0048, 0.3811], ["Be", 0.7167, 0.0108, 0.2811], ["O", 0.648, 0.294, 0.1279], ["O", 0.4082, 0.9427, 0.6772], ["O", 0.192, 0.3728, 0.4083], ["Be", 0.9032, 0.7655, 0.4831], ["O", 0.1551, 0.9218, 0.8433], ["O", 0.4499, 0.9244, 0.0998], ["Be", 0.1901, 0.9678, 0.9639], ["Be", 0.2754, 0.7061, 0.3425], ["Be", 0.8397, 0.3906, 0.6375], ["Be", 0.4371, 0.6515, 0.5395], ["O", 0.926, 0.9004, 0.4929], ["O", 0.4553, 0.0225, 0.868], ["Ti", 0.1426, 0.7094, 0.5714], ["Be", 0.3051, 0.2162, 0.6582], ["O", 0.411, 0.8071, 0.8959], ["O", 0.1769, 0.5416, 0.5623], ["Be", 0.9434, 0.7257, 0.1218], ["Ti", 0.1017, 0.3283, 0.2767], ["Be", 0.7354, 0.1672, 0.6842], ["Ti", 0.8855, 0.4028, 0.8637], ["Be", 0.6358, 0.5272, 0.9584], ["Be", 0.1948, 0.1299, 0.1177], ["O", 0.3119, 0.7096, 0.4775], ["O", 0.9691, 0.9924, 0.2501], ["O", 0.4537, 0.6902, 0.0915], ["O", 0.3128, 0.8055, 0.2517], ["O", 0.8398, 0.0683, 0.6463], ["Be", 0.6286, 0.7769, 0.5861], ["O", 0.8935, 0.9365, 0.8203], ["Ti", 0.9496, 0.7128, 0.8566], ["O", 0.2027, 0.8732, 0.0613], ["Be", 0.8986, 0.0559, 0.1505], ["Be", 0.1406, 0.7522, 0.0416], ["O", 0.4157, 0.6086, 0.6794], ["O", 0.5025, 0.5461, 0.4885], ["O", 0.6365, 0.6626, 0.6771], ["Be", 0.6078, 0.23, 0.0202], ["O", 0.9987, 0.1595, 0.8002], ["Be", 0.7613, 0.6161, 0.7029], ["O", 0.8092, 0.5268, 0.6237], ["O", 0.8395, 0.6762, 0.1939], ["O", 0.4987, 0.3222, 0.5077], ["Ti", 0.7411, 0.9479, 0.7552], ["O", 0.2292, 0.5212, 0.7937], ["O", 0.2475, 0.3399, 0.6467], ["O", 0.5595, 0.6217, 0.8834], ["O", 0.789, 0.0472, 0.4165], ["O", 0.136, 0.6945, 0.918], ["O", 0.5977, 0.0953, 0.0255], ["O", 0.2078, 0.0346, 0.2214], ["O", 0.9445, 0.0556, 0.016], ["O", 0.5401, 0.423, 0.7224], ["Be", 0.7194, 0.1594, 0.4503], ["O", 0.3355, 0.3063, 0.8735], ["Be", 0.1617, 0.0183, 0.7468], ["O", 0.2603, 0.1167, 0.7607], ["Be", 0.5364, 0.2212, 0.5886], ["Be", 0.3974, 0.0642, 0.7456], ["Be", 0.4836, 0.3114, 0.371], ["O", 0.9382, 0.804, 0.9994], ["O", 0.0113, 0.6923, 0.4897], ["O", 0.717, 0.8846, 0.6048], ["O", 0.0571, 0.4513, 0.1832], ["Be", 0.5737, 0.5234, 0.3681], ["O", 0.5697, 0.2642, 0.8862], ["O", 0.9667, 0.3829, 0.7233], ["O", 0.5204, 0.4172, 0.2874], ["O", 0.0716, 0.0195, 0.6444], ["O", 0.4451, 0.1969, 0.6939], ["Be", 0.6483, 0.7176, 0.8095], ["Be", 0.1103, 0.1189, 0.5406], ["O", 0.2473, 0.7473, 0.7077], ["Be", 0.591, 0.4043, 0.1719], ["O", 0.1951, 0.5933, 0.3207], ["Be", 0.4262, 0.9222, 0.9672], ["O", 0.181, 0.869, 0.5189], ["Be", 0.3335, 0.1238, 0.4335], ["Be", 0.9532, 0.0456, 0.7267], ["Be", 0.9282, 0.9362, 0.9542], ["O", 0.7283, 0.874, 0.2675], ["O", 0.726, 0.4541, 0.8871], ["O", 0.5995, 0.5146, 0.0868], ["Be", 0.3058, 0.6343, 0.7428], ["Be", 0.1063, 0.5799, 0.2168], ["Be", 0.8096, 0.9735, 0.5387], ["O", 0.5836, 0.6462, 0.279], ["Be", 0.7714, 0.5684, 0.4966], ["Be", 0.4615, 0.3027, 0.8006], ["Be", 0.0773, 0.3629, 0.0596], ["O", 0.7925, 0.6922, 0.8141], ["Be", 0.5737, 0.1048, 0.8896], ["Be", 0.5298, 0.5687, 0.7371], ["O", 0.6757, 0.084, 0.7947], ["Be", 0.5397, 0.6104, 0.1562], ["Be", 0.1952, 0.5085, 0.4314], ["O", 0.2232, 0.1008, 0.9885], ["O", 0.1614, 0.4388, 0.9772], ["O", 0.1354, 0.2487, 0.1393]]}, "run_times": ["r²SCAN and HSE06 on the channel's crystal in our DFT code (8 atoms): 44 s on 16 vCPUs (Intel Xeon).", "melt, quench and vibrations of the glass with PET-MAD, 6 runs (143 atoms): 4,485 to 5,767 s each on 4 vCPUs (AMD EPYC).", "r²SCAN relaxation of the glass in our DFT code, 6 runs (143 atoms): 129 to 551 s each on 16 vCPUs (AMD EPYC, Intel Xeon).", "levels of the glass in our DFT code, once with HSE06 and twice with dielectric-dependent PBE0, 6 runs (143 atoms): 207 to 788 s each on 16 vCPUs (AMD EPYC, Intel Xeon).", "melt and quench of the insulator on the channel with PET-MAD, 10 runs (278 atoms): 787 to 2,711 s each on 16 vCPUs (AMD EPYC, Intel Xeon).", "r²SCAN relaxation of the stack in our DFT code, 10 runs (278 atoms): 157 to 443 s each on 16 vCPUs (AMD EPYC, Intel Xeon)."]}